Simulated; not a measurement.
{"formula": "YAuSnSeS2", "space_group": "Cmcm", "property": "Mössbauer parameters", "of": {"nucleus": "197Au"}, "method": {"name": "r²SCAN+rVV10", "program": "dft", "known_error": "Those of linear gold(I) were 11 to 38% too small, and those of square-planar gold(III) up to 1.9 mm/s off, most of all where the measured one is near zero."}, "notes": ["Spin–orbit coupling is left out, which can move the gradients at and beside Au and Sn. In our tests it moved some heavy elements' by next to nothing, and Bi's in Bi₂Se₃ by over half."], "caution": "The crystal's structure or ground state is in some doubt; see the notes after the results.", "structure": {"cell": {"a": 4.072, "b": 14.024, "c": 10.43}, "sites": [["Y", "4a", 0, 0, 0], ["Au", "4c", 0, 0.3531, 0.25], ["Sn", "4c", 0, 0.7028, 0.25], ["Se", "4c", 0, 0.0676, 0.25], ["S", "8f", 0, 0.3684, 0.0257]], "relaxed_in": "r²SCAN+rVV10", "starting_structure": "a calculated one from the Open Quantum Materials Database"}, "values": {"sites": {"Au": {"isomer_shift_mm_per_s": null, "quadrupole_splitting_mm_per_s": -4.47, "Vzz_1e21_V_per_m2": -42.1, "asymmetry": 0.1, "Vzz_axis": "along c (towards a neighbouring S)"}}}, "ground_state": {"method": "r²SCAN+rVV10", "program": "dft", "energy_above_hull_meV_per_atom": 112, "magnetic_order": "none"}, "notes_on_the_results": {"notes": ["The parameters are for atoms at rest. Velocities are for the γ ray of 77.3 keV. The splitting has the sign of eQVzz, for the ground level's tabulated quadrupole moment Q of +547 mb (Stone, IAEA, INDC(NDS)-0833, 2021).", "At Au the isomer shift comes out as +2.23 mm/s.", "By Löwdin's projections in the DFT code, Au's d orbitals hold 9.61 electrons, and dxy + dx²−y² − (dxz + dyz)/2 − dz² is +0.20, with z along the axis of Vzz. These counts move charge from anions to cations, so they compare only between sites with like neighbours, and to about 0.03 electron. A positive imbalance makes Vzz more positive, but uneven p orbitals, which aren't counted, often outweigh it.", "The isomer shift is against a source in Pt, from the density at the nucleus by a straight line that is fitted to the measured shifts of 12 sites. It misses those by nearly a fifth of their range, so the shift isn't given as a value.", "The remaining notes are on the crystal's structure and ground state.", "At its size, the gap in r²SCAN+rVV10 is typically 20 to 40% too narrow, by our tests, and can be under half the real one."]}, "run_times": {"this_property": ["r²SCAN+rVV10 single point with electric field gradients (12 atoms, 144 k-points): 25 s on 4 vCPUs (Intel Xeon).", "r²SCAN+rVV10 single point (12 atoms, 144 k-points): 41 s on 4 vCPUs (AMD EPYC).", "Together these used 4.4 vCPU-minutes."]}}